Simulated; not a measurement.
{"material": "Fd-3m SrPd₂(100) on Cmcm TiSi₂(010)", "family": "joints between two conductors", "design": {"substrate": "TiSi2 Cmcm", "film": "SrPd2", "fit": 1}, "method": "One abrupt interface between two stoichiometric slabs in vacuum, at 0 K, with the film strained to the substrate. Indices are on the axes of each space group's standard setting. Each crystal was relaxed beforehand in r²SCAN+rVV10 in VASP. The learned potential PET-MAD ranked its faces and endings, and with D3 chose the arrangement, and but for magnetic metals and some other magnets set the film's thinning and inner displacements and each slab's far face, which DFT holds as they are. r²SCAN+rVV10 in our DFT code (PAW, 480 eV, dipole correction) relaxed up to 6 Å on each side of the interface, and the same atoms of each slab alone, for up to three pairs of endings. The values are those of the pair with the highest work of separation less the cost of its two cuts, which is the potential's less what the bare slabs gain in DFT.", "check_against_measurements": {"summary": "The works were compared with published values for 30 pairs. The 6 pairs of solid elements, whose values rest on estimated surface energies, were 0.27 J/m² off (root mean square), but the 24 of a metal on a carbide, nitride or boride, mostly measured as liquid drops and then raised by 28% (the median by which the solid metals' calculated surface energies exceed their liquids' measured surface tensions), were 1.3 J/m² too high on average, and their differences hardly beat predicting none (1.15 against 1.26 J/m²). The work functions of 41 faces, nearly all of elements, were 0.31 eV off, and 0.11 eV too low on average. Works between other compounds, and the distance, are unchecked. About a fifth of the library was added after this comparison: most of its magnets, ordered alloys and semimetals, every crystal of over 24 atoms, and those with Pr, Nd or a noble gas.", "properties": {"work of separation": {"bar": "missed, with an error in a change of 1.18 J/m², against a bar of 0.45 and 1.44 for predicting no change", "least_change_taken_as_resolved": "1.45 J/m²"}, "contact potential": {"bar": "missed, with an error in a change of 0.41 eV, against a bar of 0.30 and 0.82 for predicting no change", "least_change_taken_as_resolved": "0.45 eV"}}}, "warnings": ["Nothing tests how far the two crystals would react in time, or whether this interface could be grown. Other faces, endings or oxygen contents can give very different values."], "substrate": {"formula": "TiSi2", "space_group": "Cmcm", "lattice_lengths_A": [3.522, 13.501, 3.563], "face": "(010)", "cells_in_the_ending": 1, "outer_planes_before_relaxing": "Si₂, Ti at 2.0 Å, Si at 2.6 Å", "on_the_relaxed_bare_face": "each element's outermost atom lies at a depth of 0.0 Å for Si and 2.1 Å for Ti", "bare_work_function_eV": 5.3}, "film": {"formula": "SrPd2", "space_group": "Fd-3m", "lattice_lengths_A": [7.834, 7.834, 7.834], "face": "(100)", "cells_in_the_ending": 1, "outer_planes_before_relaxing": "Pd₂, Sr at 1.0 Å, Pd₂ at 2.0 Å, Sr at 2.9 Å", "on_the_relaxed_bare_face": "each element's outermost atom lies at a depth of 0.0 Å for Pd and 0.4 Å for Sr", "note": "The lattice lengths are the unstrained crystal's, and the bare levels the strained film's.", "bare_work_function_eV": 3.86}, "fit": "2 cells of SrPd₂(100) on 5 of TiSi₂(010), with [010] along [201], in 62.8 Å² and 96 atoms; the film is strained by +1.7% and +0.5% in the plane and −1.3% along its normal", "values": {"work_of_separation_J_per_m2": 2.97, "shortest_distance_across_A": 2.37, "contact_potential_eV": -1.44}, "standard_errors": {"work_of_separation_J_per_m2": 0.09, "contact_potential_eV": 0.52, "shortest_distance_across_A": 0.02}, "definitions": {"work_of_separation_J_per_m2": "The energy to part the interface into two relaxed slabs, with the film still strained.", "shortest_distance_across_A": "The shortest distance between an atom of the substrate and one of the film.", "contact_potential_eV": "The film's work function less the substrate's, on the bare faces that join.", "standard_errors": "Rough allowances for tied endings, a field in a slab, charge in r²SCAN's bands or a semimetal's gap on the k-mesh. They aren't statistical, and leave out the method's own error."}, "search": ["the learned potential PET-MAD, with D3's dispersion, relaxed 72 placings of 9 pairs of endings, and has a work of separation of 2.94 J/m² for this one", "TiSi₂ ends, before relaxing and in one cell of its face, in Si₂, Ti at 2.0 Å, Si at 2.6 Å", "SrPd₂ ends, before relaxing and in one cell of its face, in Pd₂, Sr at 1.0 Å, Pd₂ at 2.0 Å, Sr at 2.9 Å"], "other_endings": ["in the same DFT with TiSi₂ ending in Si, Ti at 0.6 Å, Si₂ at 2.6 Å, which ranks 0.06 J/m² behind: contact potential −0.39 eV and work of separation 2.79 J/m², with a bare work function of 4.26 eV for TiSi₂ and Pd–Si nearest across (its joined cell's furthest atom, of Si, moved 1.54 Å; less sure, for a rearranged joined cell and the start of a reaction or of mixing)", "in the same DFT with TiSi₂ ending in Ti, Si at 0.6 Å, Si at 2.2 Å, Ti at 2.8 Å, which ranks 0.49 J/m² behind: contact potential +0.18 eV and work of separation 2.51 J/m², with a bare work function of 3.68 eV for TiSi₂ and Pd–Si nearest across (its joined cell's furthest atom, of Sr, moved 0.40 Å)", "another pair of endings ties with the first, in this ranking or in the potential's alone, so its values could have come first"], "bonding": "shortest distance across 2.37 Å (Pd–Si, the film's atom first); contacts within 1.17 times their covalent radii and 0.7 Å of both atoms' shortest: Pd–Si 22.3 per nm² at 2.37–2.83 Å, Sr–Si 3.2 per nm² at 3.17–3.20 Å", "structure": {"cell_A": [[-7.045, 3.563, 0.0], [-3.522, -7.127, 0.0], [0.0, 0.0, 38.4]], "symbols": "Ti Si Si Ti Si Si Ti Si Si Ti Si Si Ti Si Si Ti Si Si Ti Si Si Ti Si Si Ti Si Si Ti Si Si Ti Si Si Ti Si Si Ti Si Si Ti Si Si Ti Si Si Ti Si Si Ti Si Si Ti Si Si Ti Si Si Ti Si Si Sr Pd Pd Sr Pd Pd Sr Pd Pd Sr Pd Pd Sr Pd Pd Sr Pd Pd Sr Pd Pd Sr Pd Pd Sr Pd Pd Sr Pd Pd Sr Pd Pd Sr Pd Pd", "substrate_atoms": 60, "positions_from_the_learned_potential_A": [[-7.05, -2.67, 7.31], [-5.29, -0.89, 7.49], [-5.28, -2.67, 9.22], [-7.04, -0.89, 9.89], [-7.04, -2.67, 11.84], [-5.28, -0.89, 11.85], [-5.28, -2.67, 13.83], [-7.05, -0.89, 14.43], [-3.51, -2.67, 16.0], [-5.3, -0.92, 16.55], [-5.34, -2.62, 18.62], [-7.06, -0.92, 18.68], [-7.05, 0.89, 7.31], [-5.29, 2.67, 7.49], [-5.28, 0.89, 9.22], [-7.04, 2.67, 9.89], [-7.04, 0.89, 11.84], [-5.28, 2.67, 11.85], [-5.28, 0.89, 13.83], [-7.04, 2.67, 14.43], [-3.52, 0.88, 16.0], [-5.29, 2.66, 16.6], [-5.39, 0.85, 18.53], [-7.03, 2.69, 18.65], [-3.53, -2.67, 7.31], [-1.76, -0.89, 7.49], [-1.76, -2.67, 9.22], [-3.52, -0.89, 9.89], [-3.52, -2.67, 11.84], [-1.76, -0.89, 11.85], [-1.76, -2.67, 13.83], [-3.52, -0.89, 14.41], [-7.04, 0.89, 16.01], [-1.74, -0.86, 16.55], [-1.65, -2.64, 18.54], [-3.52, -0.89, 18.39], [-3.53, 0.89, 7.31], [-5.29, -4.45, 7.49], [-1.76, 0.89, 9.22], [-7.04, -4.46, 9.89], [-3.52, 0.89, 11.84], [-5.28, -4.45, 11.85], [-1.76, 0.89, 13.83], [-7.04, -4.46, 14.42], [-3.51, -6.22, 16.01], [-5.28, -4.45, 16.64], [-1.69, 0.85, 18.63], [-7.06, -4.5, 18.63], [-3.53, -6.24, 7.31], [-8.81, -0.89, 7.49], [-8.81, -2.67, 9.22], [-3.52, -4.46, 9.89], [-3.52, -6.24, 11.84], [-8.81, -0.89, 11.85], [-8.81, -2.67, 13.83], [-3.53, -4.45, 14.42], [-7.05, -2.69, 16.0], [-8.8, -0.88, 16.61], [-8.81, -2.68, 18.53], [-3.51, -4.41, 18.63], [-4.39, 1.81, 31.09], [-2.13, -0.41, 30.02], [-10.15, -3.1, 30.01], [-7.03, 0.92, 28.98], [-3.94, 0.49, 28.16], [-3.06, -2.21, 28.16], [-0.86, 0.03, 27.13], [-5.7, 1.36, 26.2], [-8.34, 0.47, 26.2], [-8.79, -2.64, 25.2], [-7.48, 2.25, 24.27], [-4.86, -5.77, 24.27], [-2.62, -3.51, 23.33], [-2.19, -0.45, 22.31], [-10.13, -3.07, 22.42], [-7.02, 0.93, 21.31], [-3.67, 0.61, 20.22], [-3.35, -2.36, 20.23], [-2.62, -3.54, 31.09], [-7.42, -2.19, 30.02], [-4.86, -1.32, 30.01], [-5.27, -4.43, 28.98], [-9.22, -1.29, 28.16], [-8.34, -3.99, 28.16], [-6.14, -1.75, 27.13], [-3.94, -3.98, 26.2], [-6.58, -4.87, 26.2], [-3.5, -0.86, 25.19], [-5.66, -3.08, 24.28], [-6.56, -0.4, 24.27], [-4.39, 1.78, 23.34], [-7.44, -2.21, 22.44], [-4.81, -1.27, 22.32], [-5.28, -4.43, 21.38], [-9.08, -1.29, 20.5], [-8.44, -3.99, 20.53]], "relaxed_positions_A": [[-7.05, -2.67, 7.31], [-5.29, -0.89, 7.49], [-5.28, -2.67, 9.22], [-7.04, -0.89, 9.89], [-7.04, -2.67, 11.84], [-5.28, -0.89, 11.85], [-5.28, -2.67, 13.83], [-7.04, -0.89, 14.41], [-3.51, -2.67, 16.0], [-5.3, -0.92, 16.53], [-5.33, -2.64, 18.61], [-7.06, -0.92, 18.72], [-7.05, 0.89, 7.31], [-5.29, 2.67, 7.49], [-5.28, 0.89, 9.22], [-7.04, 2.67, 9.89], [-7.04, 0.89, 11.84], [-5.28, 2.67, 11.85], [-5.28, 0.89, 13.83], [-7.05, 2.67, 14.41], [-3.53, 0.89, 16.0], [-5.29, 2.67, 16.58], [-5.39, 0.85, 18.54], [-7.03, 2.7, 18.7], [-3.53, -2.67, 7.31], [-1.76, -0.89, 7.49], [-1.76, -2.67, 9.22], [-3.52, -0.89, 9.89], [-3.52, -2.67, 11.84], [-1.76, -0.89, 11.85], [-1.76, -2.67, 13.83], [-3.52, -0.89, 14.4], [-7.04, 0.89, 16.01], [-1.75, -0.87, 16.54], [-1.66, -2.64, 18.55], [-3.52, -0.88, 18.38], [-3.53, 0.89, 7.31], [-5.29, -4.45, 7.49], [-1.76, 0.89, 9.22], [-7.04, -4.46, 9.89], [-3.52, 0.89, 11.84], [-5.28, -4.45, 11.85], [-1.76, 0.89, 13.83], [-7.04, -4.45, 14.41], [-3.52, -6.22, 16.0], [-5.28, -4.45, 16.6], [-1.7, 0.86, 18.63], [-7.05, -4.5, 18.62], [-3.53, -6.24, 7.31], [-8.81, -0.89, 7.49], [-8.81, -2.67, 9.22], [-3.52, -4.46, 9.89], [-3.52, -6.24, 11.84], [-8.81, -0.89, 11.85], [-8.81, -2.67, 13.83], [-3.52, -4.45, 14.41], [-7.05, -2.69, 16.0], [-8.8, -0.89, 16.59], [-8.81, -2.68, 18.51], [-3.52, -4.41, 18.63], [-4.39, 1.81, 31.11], [-2.14, -0.4, 30.03], [-10.15, -3.09, 30.03], [-7.03, 0.92, 28.99], [-3.94, 0.49, 28.18], [-3.06, -2.21, 28.18], [-0.86, 0.03, 27.15], [-5.7, 1.37, 26.21], [-8.34, 0.48, 26.21], [-8.78, -2.64, 25.23], [-7.46, 2.25, 24.29], [-4.85, -5.76, 24.3], [-2.62, -3.5, 23.36], [-2.18, -0.43, 22.33], [-10.13, -3.05, 22.43], [-7.02, 0.93, 21.33], [-3.66, 0.61, 20.22], [-3.38, -2.37, 20.22], [-2.63, -3.53, 31.11], [-7.42, -2.19, 30.03], [-4.87, -1.31, 30.03], [-5.27, -4.42, 28.99], [-9.22, -1.29, 28.18], [-8.34, -3.99, 28.18], [-6.14, -1.75, 27.15], [-3.94, -3.98, 26.21], [-6.58, -4.87, 26.21], [-3.5, -0.86, 25.22], [-5.67, -3.08, 24.3], [-6.58, -0.4, 24.29], [-4.38, 1.78, 23.37], [-7.43, -2.22, 22.44], [-4.83, -1.29, 22.33], [-5.27, -4.44, 21.41], [-9.08, -1.28, 20.51], [-8.45, -4.0, 20.54]], "largest_force_eV_per_A": 0.01}, "run_times": ["structure search with the learned potential PET-MAD and D3 (96 atoms): 243 s on 16 vCPUs (AMD EPYC).", "r²SCAN+rVV10 relaxation of a slab in our DFT code, 7 runs (36 to 96 atoms): 32 to 234 s each on 16 vCPUs (Intel Xeon).", "r²SCAN+rVV10 single point of a slab in our DFT code, 7 runs (36 to 96 atoms): 37 to 223 s each on 16 vCPUs (Intel Xeon)."]}